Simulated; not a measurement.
{"formula": "MnTiSe3", "space_group": "C2/m", "property": "orbital make-up of the electronic states", "method": {"name": "r²SCAN, with Löwdin's projections of the states", "program": "our DFT code", "known_error": "In our tests on 61 crystals, our DFT code and VASP agreed within 0.05 eV on a centre and 1 point on a share nine times in ten, but another choice of orbitals often changes a share by 10 to 60% of itself, and typically moves a centre by 0.1 eV, or by 0.3 for an early metal's d and 0.7 for a metal's p."}, "notes": ["Our DFT code projects the states on free atoms' orbitals, made orthogonal by Löwdin's method, and our own script averages over energy, so counts and shares are approximate.", "A shell's centre is the mean energy of the middle 80% of its filled states, over all its element's atoms, and its marks are the means around their 10% and 90% points. Its count includes its share of the bonds, so a formally empty shell has one too.", "Energies are from the valence-band top, and states are counted down to −12 eV, or −17 for Ti 3d and Se 4p. A shell may have gaps between its marks, so its centre is a mean and needn't be a level. Weight in a distant band can pull a mark far out, and the centre too.", "The shares of the highest filled and the lowest empty state are means over any states that are degenerate with them. Those within 0.3 eV can differ, since a flatter band nearby can outweigh that state.", "The rest of the states lies in shells that aren't named, such as most elements' outer s, or in no orbital, as between the atoms. Most metals' empty p shells aren't projected on, so their neighbours' counts and shares take in part of that weight.", "These states are calculated without spin–orbit coupling, which would split Se 4p.", "The remaining notes are on the crystal's structure and ground state.", "r²SCAN can choose the wrong magnetic order, or give one to a crystal that really has none."], "caution": "The crystal's structure or ground state is in some doubt; see the notes after the results.", "structure": {"cell": {"a": 6.392, "b": 11.482, "c": 6.46, "beta": 109.53}, "sites": [["Mn", "4g", 0, 0.1615, 0], ["Ti", "4h", 0, 0.339, 0.5], ["Se", "4i", 0.2663, 0, 0.2569], ["Se", "8j", 0.2486, 0.3189, 0.2598]], "relaxed_in": "r²SCAN", "starting_structure": "a calculated one from the Alexandria database"}, "values": {"filled_shells": {"Mn 3d": {"electrons_per_atom": 5.3, "centre_eV": -3.38, "lower_mark_eV": -4.6, "upper_mark_eV": -1.4}, "Ti 3d": {"electrons_per_atom": 2.6, "centre_eV": -3.11, "lower_mark_eV": null, "upper_mark_eV": -1.1}, "Se 4p": {"electrons_per_atom": 4.7, "centre_eV": -3.18, "lower_mark_eV": -5.1, "upper_mark_eV": -1.1}}, "shares_within_0.3_eV_of_the_valence_band_top_percent": {"Se 4p": 64, "Ti 3d": 16, "Mn 3d": 16, "the rest": 3}, "shares_within_0.3_eV_of_the_conduction_band_bottom_percent": {"Ti 3d": 78, "Se 4p": 10, "Mn 3d": 5, "the rest": 7}, "shares_of_the_highest_filled_state_percent": {"Se 4p": 66, "Ti 3d": 16, "Mn 3d": 16, "the rest": 2}, "shares_of_the_lowest_empty_state_percent": {"Ti 3d": 71, "Se 4p": 11, "Mn 3d": 7, "the rest": 11}}, "ground_state": {"method": "r²SCAN", "program": "our DFT code", "energy_above_hull_meV_per_atom": 105, "magnetic_order": "antiferromagnetic", "kind_of_order_is_decided_in_this_method": false}, "notes_on_the_results": {"notes": ["Part of Ti 3d lies far down, among the s bands, which pull its lower mark down to −7.2 eV, so that isn't given as a value.", "The remaining notes are on the crystal's structure and ground state.", "The magnetic order is undecided, since the lowest states are too close to rank with confidence.", "Calculated moments can open a gap as narrow as this crystal's in one that is really a metal, as r²SCAN's do in TaSe₂, though a real gap may also be wider."]}, "run_times": {"this_property": ["Our DFT code, r²SCAN single point with density of states (20 atoms, 150 k-points, 441-point k-mesh for the density of states, spin-polarised): 2.1 min on 16 vCPUs (AMD EPYC)."]}}